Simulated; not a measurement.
{"formula": "Ba4Sn9Bi3", "space_group": "P6_3/mmc", "property": "electric field gradients and quadrupole couplings", "method": {"name": "r²SCAN", "program": "dft", "known_error": "In our tests on 74 crystals, 83 quadrupole couplings of various elements lay typically 10% from the measured ones, and within 25% four times in five, though small ones can be far off."}, "notes": ["The gradients are for atoms at rest. Vzz is the tensor's principal value of largest size. A coupling is the size of eQVzz/h, for the isotope's tabulated quadrupole moment Q (Stone, IAEA, INDC(NDS)-0833, 2021, and for Bi arXiv:2503.19488). A site's number counts its element's sites in the structure's order. The gradients are calculated with harder PAW data than usual, which can change the gradients at elements other than Bi by about a tenth.", "Spin–orbit coupling is left out, which can move the gradients at and beside Sn and Bi. In our tests it moved some heavy elements' by next to nothing, and Bi's in Bi₂Se₃ by over half.", "The remaining notes are on the crystal's structure and ground state.", "r²SCAN puts grey tin, the reference for Sn, about 0.1 eV per atom too far below white tin, the metal (against the real difference in Mehl et al., arXiv:2010.07168). So a metal's formation energy can be about 0.1 eV too high for each Sn atom, as our fit to measured intermetallics also finds, with a wide scatter. That changes its energy above the hull only where elemental Sn is a competing phase."], "caution": "Some of these results are doubtful; see the notes after them.", "structure": {"cell": {"a": 7.393, "c": 22.344}, "sites": [["Ba", "2a", 0, 0, 0], ["Ba", "2b", 0, 0, 0.25], ["Ba", "4f", "1/3", "2/3", 0.1352], ["Sn", "6h", 0.5312, 0.0624, 0.25], ["Sn", "12k", 0.197, 0.394, 0.6246], ["Bi", "6g", 0.5, 0, 0]], "relaxed_in": "r²SCAN", "starting_structure": "a calculated one from the Materials Project"}, "values": {"sites": {"Ba1": {"Vzz_1e21_V_per_m2": 5.03, "asymmetry": 0.0, "isotope": "137Ba", "quadrupole_coupling_size_MHz": 28.7, "highest_NQR_line_MHz": 14.3}, "Ba2": {"Vzz_1e21_V_per_m2": 2.99, "asymmetry": 0.0, "isotope": "137Ba", "quadrupole_coupling_size_MHz": 17.1, "highest_NQR_line_MHz": 8.54}, "Ba3": {"Vzz_1e21_V_per_m2": -1.91, "asymmetry": 0.0, "isotope": "137Ba", "quadrupole_coupling_size_MHz": 10.9, "highest_NQR_line_MHz": 5.46}, "Sn1": {"Vzz_1e21_V_per_m2": 9.83, "asymmetry": 0.35}, "Sn2": {"Vzz_1e21_V_per_m2": 10.3, "asymmetry": 0.35}, "Bi": {"Vzz_1e21_V_per_m2": 64.6, "asymmetry": 0.37, "Vzz_axis": "at 37° to its shortest bond (to Sn)", "isotope": "209Bi", "quadrupole_coupling_size_MHz": 659, "highest_NQR_line_MHz": 109}}}, "ground_state": {"method": "r²SCAN", "program": "dft", "energy_above_hull_meV_per_atom": 39, "magnetic_order": "none"}, "notes_on_the_results": {"notes": ["At Bi, a coarser mesh of k-points changes the gradient by 6%.", "By Löwdin's projections, Bi's p orbital along the axis of Vzz holds 0.89 electrons, and the two across it 1.14 each on average. These counts move charge from anions to cations, so they compare only between sites with like neighbours, and to about 0.03 electron. In our tests such counts followed large changes of a gradient, but not always those of about 10%.", "At Ba1, Ba2, Ba3, Sn1 and Sn2, a coarser mesh of k-points may change the gradient by up to a quarter, or by 0.04 × 10²¹ V/m² where it is small."]}, "run_times": {"this_property": ["r²SCAN single point with electric field gradients, 2 runs (32 atoms, 800 eV cutoff): 1.9 min (147 k-points) and 2.4 min (72 k-points) on 16 vCPUs (Intel Xeon).", "r²SCAN single point (32 atoms, 147 k-points): 55 s on 16 vCPUs (Intel Xeon).", "Together these used 84 vCPU-minutes."]}}